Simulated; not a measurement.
{"formula": "HfFeZn2", "space_group": "Cmcm", "property": "magnetic ground state among collinear orders", "method": {"name": "r²SCAN", "program": "dft", "known_error": "On metals of V to Ni other than oxides and halides in our tests, it told rightly whether a magnet has a net moment or is an antiferromagnet in 82 of 96, made strong magnets' net moments 14% too large on average, and gave moments to 13 of 22 that have no magnetic order. Its competing phases and elements may have used any of our builds. Put on one zero, their energies agreed within 0.13 meV per atom in nine of ten, but about one magnetic run in fifty ended in another state."}, "notes": ["The moments are spins alone, and a site's is that within a sphere whose radius is about 0.4 of its atom's shortest bond.", "The values with spin–orbit coupling rest on a further run, with no atom moved and the spins started along c. All the others leave it out.", "The polarisation is averaged over about 0.1 eV.", "Moments that are too large can reverse the polarisation's sign, as they do in iron.", "r²SCAN puts the magnetic metals Cr, Fe and Co too low in energy beside many of their compounds, so one that has been made can seem unstable, most of all where that element is among its competing phases.", "In our tests r²SCAN made most magnetic metals' net moments too large, a few by over half. A weak moment can be several times too large, and even a large one may not be real."], "caution": "Some of these results are doubtful; see the notes after them.", "values": {"magnetic_order": "ferromagnetic", "kind_of_order_is_decided_in_this_method": false, "net_moment_μB_per_formula_unit": 1.97, "magnetisation_T": 0.37, "site_moments_μB": {"Hf": -0.26, "Fe": 2.57}, "spin_polarisation_at_fermi_level_percent": 5, "with_spin_orbit": {"sizes_of_spin_moments_μB": {"Hf": 0.25, "Fe": 2.56}, "net_spin_moment_μB_per_formula_unit": 1.98}, "without_it_on_the_same_k_points": {"sizes_of_spin_moments_μB": {"Hf": 0.25, "Fe": 2.56}, "net_spin_moment_μB_per_formula_unit": 1.97}, "list_of_orders": [{"order": "parallel spins", "energy_meV_per_magnetic_atom": 0}, {"order": "spins opposed in none of the Fe–Fe pairs at 3.84 Å, all at 4.99 Å and all at 5.15 Å", "energy_meV_per_magnetic_atom": 6.9}, {"order": "spins opposed in 1/4 of the Fe–Fe pairs at 3.84 Å, all at 4.99 Å and 3/4 at 5.15 Å", "energy_meV_per_magnetic_atom": 25}, {"order": "spins opposed in half of the Fe–Fe pairs at 3.84 Å, half at 4.99 Å and all at 5.15 Å", "energy_meV_per_magnetic_atom": 36}, {"order": "spins opposed in all of the Fe–Fe pairs at 3.84 Å, all at 4.99 Å and none at 5.15 Å", "energy_meV_per_magnetic_atom": 99}]}, "structure": {"cell": {"a": 4.191, "b": 9.401, "c": 6.236}, "sites": [["Hf", "4c", 0, 0.0837, 0.25], ["Fe", "4c", 0, 0.793, 0.25], ["Zn", "8f", 0, 0.3727, 0.0549]], "relaxed_in": "r²SCAN", "starting_structure": "a guess, made by putting other elements into a known structure and scaling its cell"}, "ground_state": {"method": "r²SCAN", "program": "dft", "energy_above_hull_meV_per_atom": 177}, "notes_on_the_results": {"notes": ["By their coarse meshes of k-points, the list's energies can be several meV off.", "The crystal's relaxation moved far from the starting structure.", "The magnetic order is undecided, since the lowest states are too close to rank with confidence. One of them has opposed spins and no net moment, and the values are for another. The opposed moments on Hf are too small to count in the order's name, and over 0.5 μB they would make it ferrimagnetic.", "No state is clearly lower than this one, of those found from 16 collinear starts. The list's distances and energies, per Fe, are from rougher runs with fewer k-points, on the structure relaxed from parallel spins. With the two compared states relaxed and with the full k-points, the best other state lies 0.1 meV per Fe lower. That is so slight that parallel spins are shown by convention. The list leaves out further states, from +51 up."]}}